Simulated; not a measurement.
{"formula": "PtP2O6F2", "space_group": "P-3", "property": "dielectric response", "method": {"name": "r²SCAN perturbation theory for the field, and r²SCAN+rVV10 finite displacements for the vibrations, at 0 K", "program": "dft", "known_error": "In our tests against measurements, in r²SCAN, electronic permittivities under 5, in transition metals' compounds, were typically 10% off (4 crystals), and static ones under 20 were 4% off (85, mostly measured at room temperature)."}, "notes": ["The indices and the reflectance, at normal incidence, hold well below the gap and above the vibrations, and the polarisability is by Clausius and Mossotti's relation. A single permittivity is a mean over directions, and the single index and the reflectance follow from the mean electronic permittivity. The principal indices are listed lowest first, and the birefringence is their spread.", "Tensors have x along a and y in the plane of a and b, and a Born tensor is that of the atom at its site's listed position, with a row for each direction of the field.", "The listed frequencies are harmonic, at Γ and transverse, with each degenerate set given once. Stability away from Γ wasn't calculated.", "The values leave out spin–orbit coupling.", "The remaining notes are on the crystal's structure and ground state.", "In our tests on compounds of Rh, Ir, Pd, Pt or Au with oxygen or a halogen, the gap in r²SCAN+rVV10 was typically 30 to 50% narrower than HSE06's, which may itself be too wide."], "structure": {"cell": {"a": 4.797, "c": 6.79}, "sites": [["Pt", "1a", 0, 0, 0], ["P", "2d", "1/3", "2/3", 0.2314], ["O", "6g", 0.0373, 0.3489, 0.1751], ["F", "2d", "1/3", "2/3", 0.4581]], "relaxed_in": "r²SCAN+rVV10", "starting_structure": "a calculated one from the Alexandria database"}, "values": {"static_permittivity": 4.93, "electronic_permittivity": 3.23, "ionic_permittivity": 1.69, "refractive_index": 1.8, "principal_refractive_indices": [1.619, 1.882, 1.882], "birefringence": 0.263, "reflectance_below_the_gap": 0.081, "electronic_polarisability_Å3_per_formula_unit": 13.8, "static_permittivity_tensor": [[5.66, 0, 0], [0, 5.66, 0], [0, 0, 3.46]], "electronic_permittivity_tensor": [[3.54, 0, 0], [0, 3.54, 0], [0, 0, 2.62]], "born_charges_e": [{"site": "Pt", "mean": 3.2, "tensor": [[3.78, 0.04, 0], [-0.04, 3.78, 0], [0, 0, 2.04]]}, {"site": "P", "mean": 4.16, "tensor": [[4.53, -1.43, 0], [1.43, 4.53, 0], [0, 0, 3.43]]}, {"site": "O", "mean": -1.58, "tensor": [[-0.96, 0.22, 0.1], [-0.63, -2.87, -0.91], [-0.1, -0.71, -0.92]]}, {"site": "F", "mean": -1.01, "tensor": [[-0.67, 0.13, 0], [-0.13, -0.67, 0], [0, 0, -1.69]]}], "infrared_active_frequencies_cm-1": [152, 264, 275, 386, 419, 533, 636, 897, 1010, 1037], "permittivity_that_each_adds": [0.18, 0.02, 0.27, 0.01, 0.11, 0.07, 0.13, 0.08, 0.1, 0.71], "other_optical_frequencies_cm-1": [138, 211, 231, 386, 401, 502, 612, 921, 1074, 1127], "highest_polar_longitudinal_frequency_cm-1": 1187}, "ground_state": {"method": "r²SCAN+rVV10", "program": "dft", "energy_above_hull_meV_per_atom": 0, "magnetic_order": "none"}, "notes_on_the_results": {"notes": ["Of the 1.69 that the ions add to the mean permittivity, 0.71 comes from the vibration at 1037 cm⁻¹ (kinetic energy 63% O and 37% P), 0.27 from that at 275 cm⁻¹ (40% O, 30% Pt and 24% F) and 0.18 from that at 152 cm⁻¹ (51% F and 45% O). The polar vibrations' mean frequency, weighted by what each adds and taken over inverse squares, is 348 cm⁻¹.", "The lowest optical vibration's kinetic energy is 67% O, 23% F and 11% P, and the highest one's 66% O and 34% P.", "The structure's symmetry forbids piezoelectricity."]}, "run_times": {"this_property": ["r²SCAN+rVV10 finite-difference Γ-point phonons with their ground state (11 atoms, 81 k-points): 34 s on 16 vCPUs (AMD EPYC).", "r²SCAN DFPT permittivity and Born charges with their ground state (11 atoms, 81 k-points, further k-points of its own for the field's response): 10 s on 16 vCPUs (AMD EPYC).", "Together these used 12 vCPU-minutes."]}}